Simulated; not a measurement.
{"formula": "Pd2AuBi2", "space_group": "P4/mbm", "property": "relaxed structure and formation energy", "method": {"name": "r²SCAN", "program": "dft", "known_error": "On compounds other than oxides and halides in our tests, it missed measured formation enthalpies by 0.06 eV per atom and volumes by 1.6% on average. Its competing phases and elements may have used any of our builds. Put on one zero, their energies agreed within 0.13 meV per atom in nine of ten, but about one magnetic run in fifty ended in another state."}, "notes": ["A learned potential took the relaxation's first steps, and DFT finished it. No distortion of lower symmetry was looked for, except any that an order of spins or orbitals brings, so the crystal may be unstable against one.", "The hull is built from a list of measured and predicted phases of these elements, in the same method. Most of those were relaxed by a learned potential and then loosely by DFT, which in a few left the potential's cell as it was.", "In our tests the cohesive energies of 22 transition metals missed by 0.4 eV per atom on average, and a compound carries its elements' errors in proportion.", "Without spin–orbit coupling, which lowers free atoms of Tl, Pb, Bi and Po, the cohesive energy is too high.", "The states at the Fermi level are averaged over about 0.1 eV.", "The formation energy is relative to fcc Pd (ferromagnetic in r²SCAN, unlike the real metal; the moments lower that metal by about 10 meV per Pd atom), fcc Au and rhombohedral Bi.", "Our list of phases has no other structure of this formula, so none was compared."], "structure": {"cell": {"a": 7.376, "c": 3.866}, "sites": [["Pd", "4g", 0.1373, 0.6373, 0], ["Au", "2a", 0, 0, 0], ["Bi", "4h", 0.3357, 0.8357, 0.5]], "relaxed_in": "r²SCAN", "before_relaxation": {"source": "a calculated one from the Alexandria database", "space_group": "P4/mbm", "cell": {"a": 7.496, "c": 3.825}, "sites": [["Pd", "4g", 0.1355, 0.6355, 0], ["Au", "2a", 0, 0, 0], ["Bi", "4h", 0.334, 0.834, 0.5]]}}, "values": {"formation_energy_eV_per_atom": -0.147, "energy_above_hull_meV_per_atom": 92, "cohesive_energy_eV_per_atom": 3.38, "band_gap_eV": 0.0, "states_at_fermi_level_per_eV_per_atom": 0.33, "unenhanced_sommerfeld_coefficient_mJ_per_K2_per_mol_of_atoms": 0.77, "density_g_per_cm3": 13.07, "volume_Å3_per_atom": 21.03, "magnetic_order": "none", "formation_energy_with_spin_orbit_eV_per_atom": -0.076, "band_gap_with_spin_orbit_eV": 0.0, "states_at_fermi_level_with_spin_orbit_per_eV_per_atom": 0.42, "dimensions_of_bonding": 3, "is_polar": false, "nearest_neighbours_Å": {"Pd–Bi": 2.83, "Pd–Au": 2.86}, "neighbours": {"Pd": "6 Bi (2 at 2.83 and 4 at 2.95 Å), 2 Au at 2.86 Å and 1 Pd at 2.86 Å", "Au": "4 Pd at 2.86 Å and 8 Bi at 3.37 Å", "Bi": "6 Pd (2 at 2.83 and 4 at 2.95 Å) and 4 Au at 3.37 Å"}, "shortest_distances_of_other_pairs_Å": {"Bi–Bi": 3.43, "Au–Au": 3.87}, "lowest_mixture_of_other_formulas": [{"formula": "PdBi", "space_group": "P6_3/mmc", "share_of_atoms": 0.8, "formation_energy_eV_per_atom": -0.298, "structure_is_from": "the Materials Project"}, {"formula": "Au", "share_of_atoms": 0.2}], "energy_above_that_mixture_meV_per_atom": 92}, "notes_on_the_results": {"notes": ["The values with spin–orbit coupling rest on a further run, with no atom moved. All the others leave it out. In our tests on four compounds of Pb, formation energies lay 0.12 eV per atom below measured enthalpies on average without the coupling, and 0.03 below with it. The coupling's change in the states at the Fermi level is only rough, above all near a band's edge, since its tetrahedra aren't corrected for the bands' curvature.", "No lower state came from starting with parallel spins."]}, "run_times": {"relaxation_and_ground_state": ["The learned potential PET-MAD, first guess at the structure, which DFT may not use (10 atoms): 12 s on 4 vCPUs (AMD EPYC).", "r²SCAN single point, 5 runs (10 atoms): from 7 s (48 k-points, spin-polarised) to 32 s (400 k-points) on 4 vCPUs, summing to 98 s.", "r²SCAN relaxation (10 atoms, 180 k-points, 6 steps): 36 s on 4 vCPUs (Intel Xeon).", "r²SCAN single point with band energies (10 atoms, 216 k-points, bands at 128 k-points): 14 s on 16 vCPUs (Intel Xeon).", "r²SCAN single point with density of states (10 atoms, 108 k-points, 864-point k-mesh for the density of states): 32 s on 4 vCPUs (Intel Xeon).", "r²SCAN+SOC single point with density of states (10 atoms, 108 k-points, 864-point k-mesh for the density of states): 27 s on 16 vCPUs (AMD EPYC).", "Together these used 23 vCPU-minutes."]}}